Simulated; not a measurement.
{"formula": "La3MgO", "space_group": "Pm-3m", "property": "plasma frequency and Fermi velocity", "method": {"name": "r²SCAN+rVV10", "program": "The DFT code and BoltzTraP2 26.3.1", "known_error": "In our tests on 28 metals, its plasma frequencies missed the measured ones by 13% in the median and were mostly too high, most of all in the magnets Fe and FeSn, at 1.7 and 2.6 times the measured."}, "notes": ["BoltzTraP2 interpolated the bands from 70 irreducible k-points. The sums over the Fermi surface are at 300 K, without spin–orbit coupling. The plasma frequency is Drude's, unscreened. All electrons are taken to have one mean free path λ, which isn't calculated. Correlations that make electrons heavier are left out."], "structure": {"cell": {"a": 5.1}, "sites": [["La", "3c", 0, 0.5, 0.5], ["Mg", "1a", 0, 0, 0], ["O", "1b", 0.5, 0.5, 0.5]], "relaxed_in": "r²SCAN+rVV10", "starting_structure": "a calculated one from the Alexandria database"}, "values": {"plasma_frequency_eV": 4.43, "rms_fermi_velocity_1e5_m_per_s": 5.32, "resistivity_times_mean_free_path_1e-16_ohm_m2": 13.4}, "ground_state": {"method": "r²SCAN+rVV10", "program": "dft", "energy_above_hull_meV_per_atom": 0, "magnetic_order": "none"}, "run_times": {"this_property": ["r²SCAN+rVV10 single point with band energies, 2 runs (5 atoms, 500 k-points): 9 s (bands at 35 k-points) and 11 s (bands at 70 k-points) on 4 vCPUs (AMD EPYC).", "r²SCAN+rVV10 single point with band energies (5 atoms, 500 k-points, bands at 320 k-points): 9 s on 16 vCPUs (Intel Xeon).", "BoltzTraP2, band interpolation and Boltzmann transport, 2 runs (5 atoms, 6 bands): 4 s (35 irreducible k-points) and 4 s (70 irreducible k-points) on 4 vCPUs (AMD EPYC).", "Together these used 4.3 vCPU-minutes."]}}